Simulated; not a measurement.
{"material": "amorphous Al₂O₃ on GaP", "family": "amorphous insulators on silicon, germanium and other cubic channels", "design": {"channel": "GaP", "host": "Al", "guest": null, "share": 0.5, "nitrogen": 0}, "what": "one periodic stack of amorphous Al₂O₃ and GaP(001), with two interfaces", "formula": "Al58Ga48O99P40", "method": "A stack is periodic, with two abrupt interfaces on GaP(001), and has no native oxide, interlayer, hydrogen or fixed charge. Both of the channel's faces end in Ga. The insulator has just enough extra anions to take the electrons of the faces' cut bonds. The insulator was melted and quenched between the faces by the learned potential PET-MAD, with every mass set to 25 u, under restraints that keep the channel whole, its back bonds free of anions, the anions apart and the film unpolarised. Then r²SCAN relaxed it for up to about eight steps at one k-point, with the channel's inner planes held, and lined up the two sides by the potentials at their atoms. The insulator's edges are medians over 6 cells of the glass alone, which PET-MAD quenched and r²SCAN relaxed. They are from PBE0 with 1/ε∞ of exact exchange, in one snapshot of PET-MAD's zero-point and 300 K vibrations. The channel's edges are HSE06's at r²SCAN's lattice, with the valence edge raised as spin–orbit coupling raises r²SCAN's. The code is our DFT code, but for the channel's lattice and spin–orbit shift and the glass's ε∞, which are VASP's.", "check_against_measurements": {"summary": "This method failed its check, against internal photoemission from one group on 12 channels and photoemission from seven groups on silicon. Between channels, a change in the insulator's conduction edge over the channel's valence edge was 0.68 eV off (root mean square), where 0.5 was allowed and predicting no change gives 0.70. A change of insulator was 0.69 eV off for electrons, against 0.64, and 0.87 for holes, against 0.92. Without silica, both were about twice as far off as predicting no change. Against internal photoemission, the conduction edges of insulators other than silica lay 0.5 eV too low on silicon, on average, and 0.5 eV too high on germanium. Barriers for holes were 0.7 eV too high on average, and Al₂O₃'s and HfO₂'s on silicon 0.9 to 2.3 eV too high. Nine of the alloy channels weren't compared, SiGe among them. The channel's gap, which the barrier for electrons subtracts, is unchecked, as are the density, the permittivity and the bonds.", "properties": {}}, "caveats": ["The potential feels no long-range field, and it sets where the ions near the interface end up, and so the interface's dipole. Melting eight pairs again in r²SCAN moved their mean barriers by up to 0.7 eV, and the standard errors leave that out.", "A stack has a gap if r²SCAN gives it over 0.3 eV at its one k-point. The others are averaged in, and the mean is unsound if they are the majority.", "By our own rule, a cell is partly crystallised if its cations' strongest Bragg peak is over half a perfect crystal's. Glassy ones have 0.15 to 0.4 of it, and some lie between.", "The hybrid's gaps of these glasses can miss those of real films by about 2 eV either way. Silica's is 9.9 eV against a measured 8.9 (Afanas'ev and Stesmans, 2000)."], "against_photoemission": "In this design's mean, the insulator's conduction edge over the channel's valence edge is within 0.1 eV of one group's measured value, and the barrier for holes is 1.12 eV above what follows from that group's gap of the insulator.", "this_stack": {"electron_barrier_ev": 1.477, "hole_barrier_ev": 3.536, "r2scan_gap_at_one_k_point_ev": 2.238}, "mean_of_all_stacks": {"electron_barrier_ev": 1.898, "hole_barrier_ev": 3.115, "percent_with_a_gap": 100.0}, "partly_crystallised": false, "strongest_bragg_peak_of_the_cations": 0.16, "mean_atom_of_the_channel_faces": {"bonds_to_insulator_anions": 2.188, "bonds_to_insulator_cations": 0.438, "bonds_along_the_face": 0.0, "share_with_under_four_bonds": 0.0}, "largest_force_left_ev_angstrom": 0.028, "quench_ps": 13.8, "structure_from_learned_potential": {"lattice_angstrom": [[10.9, 0.0, 0.0], [0.0, 10.9, 0.0], [0.0, 0.0, 31.363]], "sites_fractional": [["Ga", 0.0002, 0.9994, 0.4266], ["Ga", 0.2515, 0.2563, 0.4281], ["Ga", 0.9972, 0.481, 0.4306], ["Ga", 0.2593, 0.78, 0.4425], ["Ga", 0.4909, 0.995, 0.4227], ["Ga", 0.7614, 0.2671, 0.4283], ["Ga", 0.4759, 0.4797, 0.4428], ["Ga", 0.7674, 0.7731, 0.4526], ["P", 0.1248, 0.372, 0.3851], ["P", 0.3705, 0.1284, 0.387], ["P", 0.1347, 0.8753, 0.3896], ["P", 0.3693, 0.6257, 0.3989], ["P", 0.6151, 0.3801, 0.3929], ["P", 0.8746, 0.1288, 0.3885], ["P", 0.6366, 0.8678, 0.393], ["P", 0.871, 0.6265, 0.3958], ["Ga", 0.9993, 0.2497, 0.3445], ["Ga", 0.2493, 0.9988, 0.3449], ["Ga", 0.9972, 0.7449, 0.3497], ["Ga", 0.2541, 0.5061, 0.3484], ["Ga", 0.5031, 0.2541, 0.3463], ["Ga", 0.7491, 0.9956, 0.3474], ["Ga", 0.5001, 0.7466, 0.3512], ["Ga", 0.7519, 0.5049, 0.3494], ["P", 0.125, 0.125, 0.3041], ["P", 0.375, 0.375, 0.3041], ["P", 0.125, 0.625, 0.3041], ["P", 0.375, 0.875, 0.3041], ["P", 0.625, 0.125, 0.3041], ["P", 0.875, 0.375, 0.3041], ["P", 0.625, 0.625, 0.3041], ["P", 0.875, 0.875, 0.3041], ["Ga", 0.0, 0.0, 0.2607], ["Ga", 0.25, 0.25, 0.2607], ["Ga", 0.0, 0.5, 0.2607], ["Ga", 0.25, 0.75, 0.2607], ["Ga", 0.5, 0.0, 0.2607], ["Ga", 0.75, 0.25, 0.2607], ["Ga", 0.5, 0.5, 0.2607], ["Ga", 0.75, 0.75, 0.2607], ["P", 0.125, 0.375, 0.2172], ["P", 0.375, 0.125, 0.2172], ["P", 0.125, 0.875, 0.2172], ["P", 0.375, 0.625, 0.2172], ["P", 0.625, 0.375, 0.2172], ["P", 0.875, 0.125, 0.2172], ["P", 0.625, 0.875, 0.2172], ["P", 0.875, 0.625, 0.2172], ["Ga", 0.0, 0.25, 0.1738], ["Ga", 0.25, 0.0, 0.1738], ["Ga", 0.0, 0.75, 0.1738], ["Ga", 0.25, 0.5, 0.1738], ["Ga", 0.5, 0.25, 0.1738], ["Ga", 0.75, 0.0, 0.1738], ["Ga", 0.5, 0.75, 0.1738], ["Ga", 0.75, 0.5, 0.1738], ["P", 0.125, 0.125, 0.1303], ["P", 0.375, 0.375, 0.1303], ["P", 0.125, 0.625, 0.1303], ["P", 0.375, 0.875, 0.1303], ["P", 0.625, 0.125, 0.1303], ["P", 0.875, 0.375, 0.1303], ["P", 0.625, 0.625, 0.1303], ["P", 0.875, 0.875, 0.1303], ["Ga", 0.0061, 0.9969, 0.0866], ["Ga", 0.2588, 0.2443, 0.0857], ["Ga", 0.0052, 0.4964, 0.0885], ["Ga", 0.2535, 0.7512, 0.0859], ["Ga", 0.504, 0.0036, 0.0822], ["Ga", 0.7496, 0.2476, 0.0845], ["Ga", 0.5032, 0.4968, 0.0864], ["Ga", 0.7495, 0.7529, 0.0873], ["P", 0.1395, 0.3792, 0.0464], ["P", 0.3825, 0.1348, 0.0343], ["P", 0.141, 0.8884, 0.0406], ["P", 0.3688, 0.6151, 0.0437], ["P", 0.638, 0.3853, 0.0401], ["P", 0.8814, 0.1161, 0.0418], ["P", 0.6389, 0.8797, 0.0386], ["P", 0.883, 0.6275, 0.049], ["Ga", 0.0086, 0.2572, 0.0076], ["Ga", 0.2411, 0.0271, 0.987], ["Ga", 0.0181, 0.7438, 0.0081], ["Ga", 0.2423, 0.4962, 0.9913], ["Ga", 0.4879, 0.3006, 0.9955], ["Ga", 0.8048, 0.9662, 0.9918], ["Ga", 0.5204, 0.7215, 0.0096], ["Ga", 0.7751, 0.518, 0.9969], ["Al", 0.5665, 0.3213, 0.8088], ["O", 0.5091, 0.8895, 0.615], ["O", 0.3449, 0.3748, 0.4585], ["Al", 0.8542, 0.3259, 0.5058], ["O", 0.1353, 0.5988, 0.7327], ["O", 0.2765, 0.6801, 0.8033], ["O", 0.8536, 0.5772, 0.7112], ["Al", 0.5127, 0.8969, 0.4977], ["Al", 0.0335, 0.3966, 0.8107], ["O", 0.915, 0.3882, 0.9822], ["O", 0.4165, 0.6634, 0.6346], ["Al", 0.2414, 0.4338, 0.5848], ["O", 0.856, 0.5247, 0.6266], ["Al", 0.0558, 0.9919, 0.781], ["O", 0.1021, 0.0972, 0.5738], ["Al", 0.3378, 0.9637, 0.7851], ["O", 0.5124, 0.2343, 0.7128], ["Al", 0.0057, 0.502, 0.9558], ["Al", 0.7295, 0.0533, 0.7972], ["O", 0.9074, 0.8953, 0.5381], ["Al", 0.3163, 0.3243, 0.8441], ["Al", 0.5396, 0.069, 0.7092], ["O", 0.0414, 0.9528, 0.7266], ["Al", 0.3657, 0.2422, 0.743], ["Al", 0.1808, 0.918, 0.699], ["Al", 0.6144, 0.4417, 0.5372], ["O", 0.0664, 0.0015, 0.4827], ["Al", 0.1437, 0.2654, 0.9254], ["O", 0.4543, 0.7454, 0.9544], ["O", 0.4117, 0.6493, 0.7304], ["O", 0.2044, 0.0266, 0.6597], ["O", 0.0003, 0.2375, 0.9039], ["O", 0.6646, 0.8317, 0.5004], ["Al", 0.2641, 0.7038, 0.7413], ["O", 0.4019, 0.2933, 0.7953], ["O", 0.8836, 0.0225, 0.7781], ["Al", 0.5183, 0.781, 0.656], ["O", 0.0907, 0.6404, 0.8518], ["Al", 0.6077, 0.0196, 0.6077], ["O", 0.3823, 0.4194, 0.9657], ["O", 0.873, 0.5898, 0.9439], ["Al", 0.5872, 0.6839, 0.9296], ["Al", 0.7533, 0.6998, 0.7036], ["O", 0.5019, 0.8136, 0.8782], ["O", 0.2155, 0.226, 0.8753], ["O", 0.4373, 0.1002, 0.5914], ["O", 0.8611, 0.0589, 0.6791], ["Al", 0.9882, 0.8434, 0.4949], ["Al", 0.4826, 0.5106, 0.6297], ["O", 0.7626, 0.7004, 0.5684], ["Al", 0.757, 0.8737, 0.5525], ["O", 0.5712, 0.0529, 0.8919], ["Al", 0.4625, 0.4179, 0.9126], ["O", 0.7843, 0.4535, 0.5322], ["Al", 0.4135, 0.7618, 0.8319], ["O", 0.5782, 0.4347, 0.7587], ["O", 0.5168, 0.8954, 0.6972], ["O", 0.3865, 0.3934, 0.6096], ["Al", 0.0693, 0.1619, 0.8501], ["O", 0.761, 0.2366, 0.8846], ["O", 0.8315, 0.8375, 0.6964], ["Al", 0.8801, 0.9705, 0.7249], ["Al", 0.9769, 0.5916, 0.751], ["O", 0.1888, 0.4201, 0.8213], ["Al", 0.1731, 0.7838, 0.8389], ["O", 0.2837, 0.298, 0.5484], ["Al", 0.0044, 0.2314, 0.587], ["O", 0.0045, 0.586, 0.5583], ["Al", 0.5293, 0.5917, 0.7612], ["Al", 0.6341, 0.9126, 0.8835], ["Al", 0.8703, 0.4467, 0.6778], ["O", 0.2245, 0.7673, 0.6826], ["O", 0.1699, 0.2305, 0.4803], ["O", 0.6559, 0.0329, 0.5524], ["O", 0.8845, 0.3679, 0.4527], ["O", 0.6415, 0.6221, 0.9796], ["O", 0.7631, 0.6484, 0.8627], ["O", 0.52, 0.6265, 0.8167], ["O", 0.1389, 0.1681, 0.9714], ["O", 0.0076, 0.8863, 0.6285], ["O", 0.1049, 0.6155, 0.9799], ["Al", 0.6074, 0.3646, 0.7089], ["O", 0.3922, 0.0762, 0.7467], ["Al", 0.1314, 0.9735, 0.6139], ["O", 0.4049, 0.892, 0.5352], ["O", 0.0981, 0.4831, 0.4789], ["O", 0.9663, 0.2374, 0.5306], ["O", 0.6319, 0.1091, 0.6557], ["O", 0.659, 0.9981, 0.7477], ["O", 0.799, 0.0499, 0.9427], ["Al", 0.8653, 0.9191, 0.6459], ["O", 0.4976, 0.3019, 0.8652], ["O", 0.285, 0.9412, 0.9403], ["O", 0.9031, 0.8298, 0.9734], ["Al", 0.6009, 0.2041, 0.8967], ["O", 0.6697, 0.1978, 0.802], ["O", 0.031, 0.4411, 0.6714], ["O", 0.5613, 0.5466, 0.9008], ["O", 0.9565, 0.0471, 0.8673], ["O", 0.0888, 0.3694, 0.5938], ["O", 0.7465, 0.9206, 0.6097], ["O", 0.6957, 0.8075, 0.9229], ["O", 0.5555, 0.2828, 0.5446], ["Al", 0.6381, 0.5638, 0.8507], ["O", 0.6641, 0.6976, 0.6549], ["Al", 0.3822, 0.9407, 0.5852], ["O", 0.887, 0.6859, 0.4895], ["O", 0.7332, 0.227, 0.4876], ["Al", 0.8756, 0.1375, 0.9067], ["Al", 0.0271, 0.5124, 0.6142], ["Al", 0.8562, 0.6072, 0.5361], ["Al", 0.1324, 0.4348, 0.7179], ["Al", 0.9202, 0.6369, 0.8457], ["O", 0.1842, 0.5738, 0.6165], ["O", 0.9259, 0.4686, 0.8453], ["Al", 0.7815, 0.1847, 0.6586], ["O", 0.0057, 0.4281, 0.7564], ["O", 0.8712, 0.2291, 0.616], ["O", 0.1475, 0.1029, 0.8028], ["O", 0.2467, 0.8744, 0.75], ["O", 0.9568, 0.2574, 0.8217], ["Al", 0.0873, 0.1293, 0.5154], ["O", 0.475, 0.8669, 0.7904], ["Al", 0.5741, 0.8542, 0.7484], ["O", 0.5728, 0.4724, 0.6717], ["O", 0.5985, 0.5184, 0.588], ["O", 0.7433, 0.9377, 0.8392], ["O", 0.2478, 0.519, 0.5355], ["Al", 0.7199, 0.6077, 0.6114], ["O", 0.8994, 0.8785, 0.4473], ["O", 0.2928, 0.9005, 0.8348], ["O", 0.1406, 0.4202, 0.941], ["O", 0.5551, 0.5071, 0.4921], ["O", 0.9313, 0.7839, 0.8828], ["Al", 0.235, 0.564, 0.8503], ["O", 0.765, 0.3236, 0.6903], ["O", 0.5537, 0.293, 0.9409], ["Al", 0.9093, 0.9048, 0.8481], ["O", 0.3383, 0.4602, 0.8768], ["Al", 0.8224, 0.3387, 0.8455], ["O", 0.5394, 0.0546, 0.4774], ["Al", 0.6172, 0.1474, 0.5156], ["Al", 0.8462, 0.7448, 0.9277], ["Al", 0.3646, 0.8238, 0.9159], ["O", 0.6455, 0.7092, 0.7444], ["Al", 0.1191, 0.6031, 0.5168], ["O", 0.1357, 0.7477, 0.4891], ["Al", 0.2331, 0.3803, 0.5009], ["O", 0.4086, 0.8648, 0.4524], ["Al", 0.2564, 0.7141, 0.6318], ["O", 0.0459, 0.8711, 0.8174], ["O", 0.685, 0.4198, 0.8314], ["Al", 0.4169, 0.2547, 0.576], ["O", 0.9145, 0.6746, 0.7904], ["O", 0.2515, 0.3326, 0.7205], ["O", 0.2928, 0.7148, 0.8796], ["O", 0.247, 0.8568, 0.5999]]}, "structure_after_r2scan": {"lattice_angstrom": [[10.9, 0.0, 0.0], [0.0, 10.9, 0.0], [0.0, 0.0, 31.363]], "sites_fractional": [["Ga", 0.9945, 0.9973, 0.4284], ["Ga", 0.2447, 0.2543, 0.4289], ["Ga", 0.9891, 0.4771, 0.4314], ["Ga", 0.2516, 0.7764, 0.4436], ["Ga", 0.4827, 0.9931, 0.4242], ["Ga", 0.7537, 0.2642, 0.429], ["Ga", 0.4677, 0.4767, 0.4437], ["Ga", 0.7631, 0.7692, 0.452], ["P", 0.1201, 0.3718, 0.3856], ["P", 0.3662, 0.128, 0.3877], ["P", 0.1298, 0.8751, 0.3905], ["P", 0.3643, 0.6241, 0.3996], ["P", 0.6097, 0.3795, 0.3934], ["P", 0.8711, 0.1277, 0.3895], ["P", 0.6314, 0.8685, 0.3938], ["P", 0.867, 0.6253, 0.3963], ["Ga", 0.9968, 0.2475, 0.3448], ["Ga", 0.247, 0.9968, 0.3452], ["Ga", 0.9951, 0.7438, 0.3497], ["Ga", 0.2519, 0.5041, 0.3485], ["Ga", 0.5008, 0.252, 0.3465], ["Ga", 0.7468, 0.9941, 0.3476], ["Ga", 0.4973, 0.7455, 0.3514], ["Ga", 0.7493, 0.5025, 0.3494], ["P", 0.125, 0.125, 0.3041], ["P", 0.375, 0.375, 0.3041], ["P", 0.125, 0.625, 0.3041], ["P", 0.375, 0.875, 0.3041], ["P", 0.625, 0.125, 0.3041], ["P", 0.875, 0.375, 0.3041], ["P", 0.625, 0.625, 0.3041], ["P", 0.875, 0.875, 0.3041], ["Ga", 0.0, 0.0, 0.2607], ["Ga", 0.25, 0.25, 0.2607], ["Ga", 0.0, 0.5, 0.2607], ["Ga", 0.25, 0.75, 0.2607], ["Ga", 0.5, 0.0, 0.2607], ["Ga", 0.75, 0.25, 0.2607], ["Ga", 0.5, 0.5, 0.2607], ["Ga", 0.75, 0.75, 0.2607], ["P", 0.125, 0.375, 0.2172], ["P", 0.375, 0.125, 0.2172], ["P", 0.125, 0.875, 0.2172], ["P", 0.375, 0.625, 0.2172], ["P", 0.625, 0.375, 0.2172], ["P", 0.875, 0.125, 0.2172], ["P", 0.625, 0.875, 0.2172], ["P", 0.875, 0.625, 0.2172], ["Ga", 0.0, 0.25, 0.1738], ["Ga", 0.25, 0.0, 0.1738], ["Ga", 0.0, 0.75, 0.1738], ["Ga", 0.25, 0.5, 0.1738], ["Ga", 0.5, 0.25, 0.1738], ["Ga", 0.75, 0.0, 0.1738], ["Ga", 0.5, 0.75, 0.1738], ["Ga", 0.75, 0.5, 0.1738], ["P", 0.125, 0.125, 0.1303], ["P", 0.375, 0.375, 0.1303], ["P", 0.125, 0.625, 0.1303], ["P", 0.375, 0.875, 0.1303], ["P", 0.625, 0.125, 0.1303], ["P", 0.875, 0.375, 0.1303], ["P", 0.625, 0.625, 0.1303], ["P", 0.875, 0.875, 0.1303], ["Ga", 0.0039, 0.9983, 0.0869], ["Ga", 0.2569, 0.2449, 0.0859], ["Ga", 0.0026, 0.498, 0.0889], ["Ga", 0.2511, 0.7523, 0.0861], ["Ga", 0.5009, 0.005, 0.0826], ["Ga", 0.7477, 0.2483, 0.0848], ["Ga", 0.5007, 0.4981, 0.0864], ["Ga", 0.7466, 0.7543, 0.0876], ["P", 0.1338, 0.3782, 0.0472], ["P", 0.3774, 0.1333, 0.0346], ["P", 0.1357, 0.8872, 0.0409], ["P", 0.3622, 0.6131, 0.0443], ["P", 0.6321, 0.3838, 0.0404], ["P", 0.876, 0.1154, 0.0427], ["P", 0.632, 0.8783, 0.0394], ["P", 0.8767, 0.6262, 0.0497], ["Ga", 0.0016, 0.2569, 0.0085], ["Ga", 0.2324, 0.0254, 0.9882], ["Ga", 0.0101, 0.7432, 0.0088], ["Ga", 0.2317, 0.4944, 0.9919], ["Ga", 0.4785, 0.3, 0.9964], ["Ga", 0.794, 0.9647, 0.9941], ["Ga", 0.5127, 0.7207, 0.0102], ["Ga", 0.7666, 0.5165, 0.9977], ["Al", 0.5485, 0.3155, 0.8098], ["O", 0.4935, 0.8867, 0.6168], ["O", 0.336, 0.373, 0.4599], ["Al", 0.8424, 0.322, 0.5066], ["O", 0.1161, 0.5909, 0.734], ["O", 0.2573, 0.6736, 0.8047], ["O", 0.8343, 0.5693, 0.7121], ["Al", 0.5059, 0.8872, 0.498], ["Al", 0.0152, 0.3925, 0.8124], ["O", 0.9067, 0.389, 0.9845], ["O", 0.4006, 0.6579, 0.6353], ["Al", 0.2257, 0.4272, 0.5855], ["O", 0.84, 0.5192, 0.6273], ["Al", 0.0371, 0.9888, 0.7821], ["O", 0.089, 0.0932, 0.5754], ["Al", 0.3213, 0.9534, 0.785], ["O", 0.495, 0.2262, 0.7144], ["Al", 0.9956, 0.5012, 0.9566], ["Al", 0.7107, 0.0475, 0.7978], ["O", 0.8999, 0.8883, 0.5404], ["Al", 0.2984, 0.3203, 0.8449], ["Al", 0.5207, 0.0611, 0.7097], ["O", 0.0242, 0.948, 0.7279], ["Al", 0.3474, 0.2339, 0.7444], ["Al", 0.1618, 0.9098, 0.6997], ["Al", 0.6013, 0.4369, 0.5381], ["O", 0.0594, 0.9979, 0.4849], ["Al", 0.1311, 0.2616, 0.9265], ["O", 0.4429, 0.742, 0.9555], ["O", 0.3917, 0.6402, 0.732], ["O", 0.1892, 0.0201, 0.6615], ["O", 0.9863, 0.2311, 0.9069], ["O", 0.6598, 0.8281, 0.5006], ["Al", 0.2445, 0.6955, 0.7416], ["O", 0.3842, 0.2874, 0.7965], ["O", 0.8646, 0.017, 0.7788], ["Al", 0.5023, 0.7752, 0.6562], ["O", 0.0733, 0.6371, 0.8545], ["Al", 0.5956, 0.0115, 0.608], ["O", 0.3711, 0.417, 0.9671], ["O", 0.8629, 0.5895, 0.9453], ["Al", 0.5752, 0.6796, 0.9302], ["Al", 0.7355, 0.6927, 0.7041], ["O", 0.4864, 0.8094, 0.8787], ["O", 0.1998, 0.2209, 0.8764], ["O", 0.418, 0.0918, 0.5885], ["O", 0.842, 0.052, 0.6801], ["Al", 0.9806, 0.8408, 0.4965], ["Al", 0.4664, 0.5043, 0.6301], ["O", 0.7497, 0.6946, 0.5686], ["Al", 0.7479, 0.8676, 0.5527], ["O", 0.5573, 0.0483, 0.8949], ["Al", 0.4474, 0.4135, 0.9133], ["O", 0.7712, 0.4484, 0.5334], ["Al", 0.3957, 0.7548, 0.8328], ["O", 0.5608, 0.4273, 0.7598], ["O", 0.498, 0.8873, 0.6983], ["O", 0.3709, 0.3861, 0.6103], ["Al", 0.0514, 0.1579, 0.8519], ["O", 0.7452, 0.2346, 0.8866], ["O", 0.8152, 0.8303, 0.6975], ["Al", 0.8633, 0.9639, 0.7258], ["Al", 0.9574, 0.5841, 0.7516], ["O", 0.1699, 0.4162, 0.8231], ["Al", 0.1552, 0.7792, 0.8395], ["O", 0.2668, 0.2931, 0.5488], ["Al", 0.9894, 0.2256, 0.5879], ["O", 0.9912, 0.5801, 0.5593], ["Al", 0.511, 0.584, 0.7618], ["Al", 0.6176, 0.9082, 0.8844], ["Al", 0.8518, 0.4395, 0.6781], ["O", 0.2059, 0.7595, 0.6831], ["O", 0.1589, 0.2281, 0.4804], ["O", 0.6468, 0.0304, 0.5538], ["O", 0.8749, 0.366, 0.454], ["O", 0.6328, 0.6218, 0.9806], ["O", 0.7447, 0.6438, 0.8636], ["O", 0.5014, 0.6193, 0.8175], ["O", 0.1329, 0.1681, 0.9734], ["O", 0.9948, 0.8824, 0.6313], ["O", 0.0958, 0.6137, 0.9811], ["Al", 0.5888, 0.3574, 0.7097], ["O", 0.3737, 0.0683, 0.748], ["Al", 0.1178, 0.9695, 0.615], ["O", 0.4042, 0.8663, 0.5369], ["O", 0.0885, 0.4797, 0.48], ["O", 0.955, 0.2336, 0.5315], ["O", 0.6142, 0.1023, 0.6559], ["O", 0.639, 0.9915, 0.7488], ["O", 0.7851, 0.0514, 0.9459], ["Al", 0.8502, 0.9125, 0.6468], ["O", 0.4804, 0.2968, 0.8666], ["O", 0.2735, 0.9368, 0.9418], ["O", 0.8918, 0.8285, 0.9752], ["Al", 0.5851, 0.2004, 0.8978], ["O", 0.6497, 0.1906, 0.8037], ["O", 0.0125, 0.4339, 0.6727], ["O", 0.5455, 0.5425, 0.902], ["O", 0.9384, 0.0427, 0.8692], ["O", 0.0733, 0.3634, 0.5952], ["O", 0.7327, 0.9114, 0.6104], ["O", 0.6816, 0.8057, 0.9242], ["O", 0.5416, 0.2784, 0.5453], ["Al", 0.6202, 0.5593, 0.8513], ["O", 0.6478, 0.6912, 0.6554], ["Al", 0.3701, 0.931, 0.5839], ["O", 0.8784, 0.6816, 0.4903], ["O", 0.7217, 0.223, 0.4883], ["Al", 0.8592, 0.1346, 0.9084], ["Al", 0.0116, 0.5059, 0.6152], ["Al", 0.844, 0.6022, 0.5363], ["Al", 0.113, 0.4264, 0.7191], ["Al", 0.9024, 0.6333, 0.847], ["O", 0.1681, 0.5675, 0.618], ["O", 0.9083, 0.465, 0.8473], ["Al", 0.764, 0.1782, 0.6591], ["O", 0.9867, 0.4211, 0.758], ["O", 0.8563, 0.2227, 0.6172], ["O", 0.1257, 0.1008, 0.8043], ["O", 0.2281, 0.8652, 0.7507], ["O", 0.9383, 0.2541, 0.8243], ["Al", 0.0783, 0.1283, 0.5164], ["O", 0.4576, 0.8579, 0.7911], ["Al", 0.5563, 0.8465, 0.7491], ["O", 0.5526, 0.4658, 0.6731], ["O", 0.5836, 0.5129, 0.589], ["O", 0.726, 0.9335, 0.8403], ["O", 0.2347, 0.515, 0.5371], ["Al", 0.705, 0.6032, 0.6113], ["O", 0.8932, 0.8773, 0.4492], ["O", 0.2751, 0.8948, 0.8351], ["O", 0.1281, 0.4164, 0.9423], ["O", 0.5443, 0.5051, 0.4934], ["O", 0.9134, 0.781, 0.8838], ["Al", 0.2178, 0.5601, 0.8516], ["O", 0.7463, 0.3166, 0.6911], ["O", 0.5414, 0.2909, 0.9419], ["Al", 0.8918, 0.9014, 0.8491], ["O", 0.3215, 0.4557, 0.878], ["Al", 0.8045, 0.3361, 0.8473], ["O", 0.5267, 0.048, 0.4799], ["Al", 0.6056, 0.1431, 0.5166], ["Al", 0.8327, 0.7445, 0.9298], ["Al", 0.3514, 0.8188, 0.9169], ["O", 0.627, 0.7015, 0.7449], ["Al", 0.1071, 0.5995, 0.5179], ["O", 0.1265, 0.7444, 0.4907], ["Al", 0.2211, 0.3785, 0.5012], ["O", 0.4008, 0.861, 0.4529], ["Al", 0.2403, 0.7086, 0.632], ["O", 0.0281, 0.8677, 0.8186], ["O", 0.6668, 0.4144, 0.8328], ["Al", 0.4008, 0.2481, 0.5755], ["O", 0.8984, 0.668, 0.7915], ["O", 0.2317, 0.324, 0.723], ["O", 0.2782, 0.7103, 0.8809], ["O", 0.2329, 0.8526, 0.6003]]}, "definitions": "The barrier for holes is the channel's valence edge less the insulator's, and that for electrons is the insulator's conduction edge less the channel's. By our own rule, the glass's valence edge passes over one filled level for every 20 anions, which in oxides usually puts it 0.2 to 0.7 eV under the highest, and with nitrogen can put it further. Its conduction edge passes over up to as many empty levels that are spread over fewer than ten atoms.", "run_times": ["r²SCAN and HSE06 on the channel's crystal in our DFT code (8 atoms): 15 s on 16 vCPUs (AMD EPYC).", "melt, quench and vibrations of the glass with PET-MAD, 6 runs (125 atoms): 1,840 to 2,189 s each on 4 vCPUs (Intel Xeon).", "r²SCAN relaxation of the glass in our DFT code, 6 runs (125 atoms): 111 to 282 s each on 16 vCPUs (AMD EPYC, Intel Xeon).", "levels of the glass in our DFT code, once with HSE06 and twice with dielectric-dependent PBE0, 6 runs (125 atoms): 141 to 354 s each on 16 vCPUs (AMD EPYC, Intel Xeon).", "melt and quench of the insulator on the channel with PET-MAD, 10 runs (245 atoms): 577 to 1,323 s each on 16 vCPUs (AMD EPYC, Intel Xeon).", "r²SCAN relaxation of the stack in our DFT code, 10 runs (245 atoms): 90 to 177 s each on 16 vCPUs (AMD EPYC)."]}